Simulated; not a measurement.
{"formula": "Rb3Sb2Br9", "space_group": "P-3m1", "property": "the gap and the moments in a hybrid functional", "method": {"name": "a hybrid functional, starting from the crystal as relaxed in r²SCAN+rVV10", "program": "dft", "settings": {"hybrid": "PBE0"}, "run_in": "PBE0", "as_run": ["The DFT code calculated the crystal as relaxed in r²SCAN+rVV10, with no atom moved, in PBE0, which has 25% exact exchange at every range, with the rest of exchange and correlation from PBE."], "in_general": "Bands and any moments are made self-consistent in the hybrid from the ground state's magnetic order, with atoms held and without spin–orbit coupling. The less a crystal screens, the more exact exchange it needs. In our tests against 125 nonmagnetic solids' measured gaps, HSE06 was mostly nearer where PBE0 gave under 5 eV, which averaged 0.5 too wide. PBE0 was nearer above. Beyond 6.5 eV both fell short. The DFT code gives the levels and the moments, and our own scripts find the band edges among them."}, "notes": ["The DFT code calculated the crystal as relaxed in r²SCAN+rVV10, with no atom moved, in PBE0, which has 25% exact exchange at every range, with the rest of exchange and correlation from PBE."], "structure": {"cell": {"a": 7.736, "c": 9.597}, "sites": [["Rb", "1a", 0, 0, 0], ["Rb", "2d", "1/3", "2/3", 0.3329], ["Sb", "2d", "1/3", "2/3", 0.8072], ["Br", "3e", 0.5, 0, 0], ["Br", "6i", 0.1658, 0.8342, 0.6582]], "relaxed_in": "r²SCAN+rVV10", "starting_structure": "a calculated one from the Materials Project"}, "values": {"band_gap_by_PBE0_in_eV": 2.96}, "notes_on_the_results": {"notes": ["Band gap (PBE0): 2.96 eV, direct, at Γ. r²SCAN+rVV10's own gap is 1.97 eV, and direct."]}, "run_times": {"this_calculation": ["PBE0 single point with band energies (14 atoms, 18 k-points, bands at 2 k-points): 16 s on 16 vCPUs (AMD EPYC)."]}}